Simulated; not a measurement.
{"formula": "Nb6FeRh", "space_group": "I4/mmm", "property": "Bader charges", "method": {"name": "r²SCAN, with Bader's analysis of the density", "program": "our DFT code", "known_error": "In our tests on over 100 crystals, our DFT code's and VASP's mean charges of an element differed by 0.01 e in the median, and by about 0.3 e at most, in perchlorates, where our DFT code's match a calculation with all the electrons."}, "notes": ["Sites are numbered by element in the order of the structure's list, and are given only where an element's atoms differ by 0.05 e or more.", "A Bader charge is not an oxidation state: in a salt it's usually smaller, and in an alloy it also counts how the atoms share the space.", "Our own script averages the atoms' charges, and gives any maximum of the density on a bond between two like atoms of a non-metal or metalloid to those atoms.", "Electrons between the atoms, as in an electride, count as an atom's unless the density has a maximum there.", "The remaining notes are on the crystal's structure and ground state.", "r²SCAN puts the magnetic metals Cr, Fe and Co too low in energy beside many of their compounds, so one that has been made can seem unstable, most of all where that element is among its competing phases.", "r²SCAN can give a metal moments that are too large, or that the real one lacks, and can choose the wrong order."], "structure": {"cell": {"a": 4.6, "c": 12.673}, "sites": [["Nb", "4e", 0, 0, 0.2481], ["Nb", "8g", 0, 0.5, 0.1223], ["Fe", "2a", 0, 0, 0], ["Rh", "2b", 0, 0, 0.5]], "relaxed_in": "r²SCAN", "starting_structure": "a calculated one from the Alexandria database"}, "values": {"mean_charges_e": {"Nb": 0.33, "Fe": -0.53, "Rh": -1.47}, "charges_of_unlike_sites_e": {"Nb1": 0.05, "Nb2": 0.48}, "mean_basin_volumes_Å3": {"Nb": 16.4, "Fe": 15.3, "Rh": 20.3}}, "ground_state": {"method": "r²SCAN", "program": "our DFT code", "energy_above_hull_meV_per_atom": 86, "magnetic_order": "antiferromagnetic"}, "run_times": {"this_property": ["Our DFT code, r²SCAN single point with Bader charges (16 atoms, 324 k-points, spin-polarised): 82 s on 16 vCPUs (Intel Xeon)."]}}